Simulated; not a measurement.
{"material": "amorphous Sc₂O₃ on InGaAs₂", "family": "amorphous insulators on silicon, germanium and other cubic channels", "design": {"channel": "InGaAs2", "host": "Sc", "guest": null, "share": 0.5, "nitrogen": 0}, "what": "one periodic stack of amorphous Sc₂O₃ and InGaAs₂(001), with two interfaces", "formula": "Ga24In24Sc58As40O99", "method": "A stack is periodic, with two abrupt interfaces on InGaAs₂(001), and has no native oxide, interlayer, hydrogen or fixed charge. Both of the channel's faces end in Ga and In. The insulator has just enough extra anions to take the electrons of the faces' cut bonds. The channel is an unstrained, ordered cell of eight atoms, and not a random alloy. The insulator was melted and quenched between the faces by the learned potential PET-MAD, with every mass set to 25 u, under restraints that keep the channel whole, its back bonds free of anions, the anions apart and the film unpolarised. Then r²SCAN relaxed it for up to about eight steps at one k-point, with the channel's inner planes held, and lined up the two sides by the potentials at their atoms. The insulator's edges are medians over 6 cells of the glass alone, which PET-MAD quenched and r²SCAN relaxed. They are from PBE0 with 1/ε∞ of exact exchange, in one snapshot of PET-MAD's zero-point and 300 K vibrations. The channel's edges are HSE06's at r²SCAN's lattice, with the valence edge raised as spin–orbit coupling raises r²SCAN's. The code is our DFT code, but for the channel's lattice and spin–orbit shift and the glass's ε∞, which are VASP's.", "check_against_measurements": {"summary": "This method failed its check, against internal photoemission from one group on 12 channels and photoemission from seven groups on silicon. Between channels, a change in the insulator's conduction edge over the channel's valence edge was 0.68 eV off (root mean square), where 0.5 was allowed and predicting no change gives 0.70. A change of insulator was 0.69 eV off for electrons, against 0.64, and 0.87 for holes, against 0.92. Without silica, both were about twice as far off as predicting no change. Against internal photoemission, the conduction edges of insulators other than silica lay 0.5 eV too low on silicon, on average, and 0.5 eV too high on germanium. Barriers for holes were 0.7 eV too high on average, and Al₂O₃'s and HfO₂'s on silicon 0.9 to 2.3 eV too high. Nine of the alloy channels weren't compared, SiGe among them. The channel's gap, which the barrier for electrons subtracts, is unchecked, as are the density, the permittivity and the bonds.", "properties": {}}, "caveats": ["The potential feels no long-range field, and it sets where the ions near the interface end up, and so the interface's dipole. Melting eight pairs again in r²SCAN moved their mean barriers by up to 0.7 eV, and the standard errors leave that out.", "A stack has a gap if r²SCAN gives it over 0.3 eV at its one k-point. The others are averaged in, and the mean is unsound if they are the majority.", "By our own rule, a cell is partly crystallised if its cations' strongest Bragg peak is over half a perfect crystal's. Glassy ones have 0.15 to 0.4 of it, and some lie between.", "The hybrid's gaps of these glasses can miss those of real films by about 2 eV either way. Silica's is 9.9 eV against a measured 8.9 (Afanas'ev and Stesmans, 2000)."], "this_stack": {"electron_barrier_ev": 2.753, "hole_barrier_ev": 2.503, "r2scan_gap_at_one_k_point_ev": 1.496}, "mean_of_all_stacks": {"electron_barrier_ev": 2.674, "hole_barrier_ev": 2.582, "percent_with_a_gap": 100.0}, "partly_crystallised": false, "strongest_bragg_peak_of_the_cations": 0.215, "mean_atom_of_the_channel_faces": {"bonds_to_insulator_anions": 2.125, "bonds_to_insulator_cations": 0.25, "bonds_along_the_face": 0.0, "share_with_under_four_bonds": 0.062}, "largest_force_left_ev_angstrom": 0.112, "quench_ps": 13.8, "structure_from_learned_potential": {"lattice_angstrom": [[11.782, 0.0, 0.0], [0.0, 11.782, 0.0], [0.0, 0.0, 31.417]], "sites_fractional": [["Ga", 0.9826, 0.9823, 0.4604], ["In", 0.2834, 0.2757, 0.4726], ["Ga", 0.9973, 0.5031, 0.4694], ["In", 0.2401, 0.6872, 0.4826], ["Ga", 0.4909, 0.0265, 0.4728], ["In", 0.7352, 0.2329, 0.4702], ["Ga", 0.5057, 0.5004, 0.4662], ["In", 0.7734, 0.7682, 0.476], ["As", 0.1165, 0.3715, 0.4271], ["As", 0.3825, 0.1336, 0.4201], ["As", 0.1257, 0.8595, 0.4257], ["As", 0.3831, 0.6242, 0.4233], ["As", 0.6218, 0.3743, 0.4206], ["As", 0.88, 0.1269, 0.4199], ["As", 0.6075, 0.8747, 0.4316], ["As", 0.8822, 0.6301, 0.4219], ["Ga", 0.0012, 0.2497, 0.3756], ["In", 0.245, 0.9961, 0.3763], ["Ga", 0.0031, 0.7518, 0.3754], ["In", 0.2471, 0.4971, 0.3761], ["Ga", 0.5027, 0.2536, 0.3738], ["In", 0.742, 0.9937, 0.377], ["Ga", 0.5012, 0.7547, 0.3777], ["In", 0.7527, 0.5032, 0.3744], ["As", 0.1151, 0.125, 0.3281], ["As", 0.385, 0.375, 0.3281], ["As", 0.1151, 0.625, 0.3281], ["As", 0.385, 0.875, 0.3281], ["As", 0.6151, 0.125, 0.3281], ["As", 0.885, 0.375, 0.3281], ["As", 0.6151, 0.625, 0.3281], ["As", 0.885, 0.875, 0.3281], ["Ga", 0.0, 0.0, 0.2812], ["In", 0.25, 0.25, 0.2812], ["Ga", 0.0, 0.5, 0.2812], ["In", 0.25, 0.75, 0.2812], ["Ga", 0.5, 0.0, 0.2812], ["In", 0.75, 0.25, 0.2812], ["Ga", 0.5, 0.5, 0.2812], ["In", 0.75, 0.75, 0.2812], ["As", 0.1151, 0.375, 0.2344], ["As", 0.385, 0.125, 0.2344], ["As", 0.1151, 0.875, 0.2344], ["As", 0.385, 0.625, 0.2344], ["As", 0.6151, 0.375, 0.2344], ["As", 0.885, 0.125, 0.2344], ["As", 0.6151, 0.875, 0.2344], ["As", 0.885, 0.625, 0.2344], ["Ga", 0.0, 0.25, 0.1875], ["In", 0.25, 0.0, 0.1875], ["Ga", 0.0, 0.75, 0.1875], ["In", 0.25, 0.5, 0.1875], ["Ga", 0.5, 0.25, 0.1875], ["In", 0.75, 0.0, 0.1875], ["Ga", 0.5, 0.75, 0.1875], ["In", 0.75, 0.5, 0.1875], ["As", 0.1151, 0.125, 0.1406], ["As", 0.385, 0.375, 0.1406], ["As", 0.1151, 0.625, 0.1406], ["As", 0.385, 0.875, 0.1406], ["As", 0.6151, 0.125, 0.1406], ["As", 0.885, 0.375, 0.1406], ["As", 0.6151, 0.625, 0.1406], ["As", 0.885, 0.875, 0.1406], ["Ga", 0.9988, 0.0033, 0.0923], ["In", 0.2573, 0.2439, 0.0923], ["Ga", 0.9943, 0.5071, 0.0933], ["In", 0.2442, 0.757, 0.095], ["Ga", 0.5028, 0.9965, 0.0943], ["In", 0.7594, 0.2452, 0.0902], ["Ga", 0.5059, 0.4965, 0.0932], ["In", 0.7524, 0.749, 0.0892], ["As", 0.1222, 0.3898, 0.0489], ["As", 0.4019, 0.121, 0.0461], ["As", 0.1164, 0.8813, 0.046], ["As", 0.3937, 0.6379, 0.052], ["As", 0.6273, 0.3803, 0.0419], ["As", 0.9095, 0.1362, 0.041], ["As", 0.6189, 0.883, 0.0408], ["As", 0.8943, 0.6301, 0.0377], ["Ga", 0.0328, 0.3041, 0.9878], ["In", 0.2679, 0.9934, 0.9999], ["Ga", 0.0279, 0.7549, 0.9911], ["In", 0.2331, 0.5486, 0.0092], ["Ga", 0.548, 0.2255, 0.9974], ["In", 0.7586, 0.0198, 0.9977], ["Ga", 0.4733, 0.7739, 0.9998], ["In", 0.7762, 0.4848, 0.9903], ["O", 0.8002, 0.9198, 0.7511], ["O", 0.641, 0.1445, 0.6753], ["Sc", 0.1987, 0.9537, 0.522], ["O", 0.614, 0.345, 0.8276], ["O", 0.3914, 0.4868, 0.8189], ["Sc", 0.8087, 0.201, 0.9251], ["Sc", 0.4317, 0.3503, 0.5538], ["Sc", 0.888, 0.4751, 0.8985], ["O", 0.9845, 0.6174, 0.9088], ["O", 0.1778, 0.9873, 0.9429], ["Sc", 0.2161, 0.9395, 0.8305], ["Sc", 0.6759, 0.8233, 0.7864], ["Sc", 0.5004, 0.6284, 0.5661], ["Sc", 0.8798, 0.3067, 0.5565], ["Sc", 0.4108, 0.1206, 0.7702], ["O", 0.7605, 0.2476, 0.6051], ["O", 0.3281, 0.2761, 0.786], ["Sc", 0.9428, 0.898, 0.7897], ["O", 0.9047, 0.3083, 0.6833], ["O", 0.2965, 0.2312, 0.5385], ["Sc", 0.4242, 0.3203, 0.8429], ["O", 0.9503, 0.7466, 0.7444], ["Sc", 0.4212, 0.825, 0.7563], ["O", 0.5914, 0.1521, 0.7588], ["Sc", 0.6466, 0.1581, 0.8214], ["O", 0.8214, 0.5065, 0.8389], ["Sc", 0.0454, 0.6853, 0.6578], ["Sc", 0.5929, 0.5777, 0.7207], ["O", 0.869, 0.0889, 0.6965], ["O", 0.2839, 0.4877, 0.9482], ["Sc", 0.1368, 0.6901, 0.7663], ["O", 0.6791, 0.1709, 0.9721], ["O", 0.9241, 0.9631, 0.8547], ["O", 0.0264, 0.2758, 0.5847], ["Sc", 0.1605, 0.9538, 0.7196], ["O", 0.3204, 0.1843, 0.6258], ["Sc", 0.7506, 0.5089, 0.5241], ["Sc", 0.5725, 0.2944, 0.7188], ["Sc", 0.2492, 0.8365, 0.9193], ["O", 0.1739, 0.6589, 0.7024], ["O", 0.3544, 0.8485, 0.9742], ["Sc", 0.0071, 0.2044, 0.6474], ["O", 0.726, 0.01, 0.5817], ["Sc", 0.8695, 0.6397, 0.7867], ["O", 0.0351, 0.2805, 0.8218], ["O", 0.2988, 0.7121, 0.7876], ["Sc", 0.1994, 0.2839, 0.5925], ["Sc", 0.1497, 0.5691, 0.91], ["Sc", 0.3917, 0.46, 0.6446], ["O", 0.6567, 0.974, 0.8235], ["Sc", 0.2457, 0.1975, 0.6889], ["O", 0.055, 0.0359, 0.5093], ["Sc", 0.8494, 0.4576, 0.7003], ["O", 0.4618, 0.6852, 0.7121], ["Sc", 0.6678, 0.1617, 0.5542], ["O", 0.2047, 0.7942, 0.6299], ["O", 0.1723, 0.7889, 0.5329], ["O", 0.5147, 0.7813, 0.8124], ["O", 0.8123, 0.2215, 0.7918], ["O", 0.375, 0.9975, 0.5133], ["O", 0.2408, 0.0912, 0.7445], ["O", 0.5726, 0.9012, 0.7407], ["Sc", 0.9071, 0.006, 0.5506], ["O", 0.9923, 0.077, 0.7776], ["O", 0.768, 0.3451, 0.8961], ["O", 0.8764, 0.9034, 0.4949], ["O", 0.1637, 0.4861, 0.766], ["O", 0.5272, 0.4705, 0.5877], ["O", 0.4086, 0.3981, 0.4934], ["O", 0.9759, 0.1659, 0.8995], ["Sc", 0.3196, 0.3194, 0.9372], ["Sc", 0.765, 0.3866, 0.795], ["O", 0.4801, 0.144, 0.8346], ["Sc", 0.3138, 0.7269, 0.677], ["Sc", 0.9225, 0.1357, 0.8365], ["O", 0.487, 0.0046, 0.6133], ["O", 0.3003, 0.6537, 0.8898], ["Sc", 0.1512, 0.1865, 0.7866], ["O", 0.7241, 0.9292, 0.6643], ["Sc", 0.0201, 0.9879, 0.9158], ["O", 0.3719, 0.6268, 0.6249], ["O", 0.3398, 0.8975, 0.8739], ["O", 0.0332, 0.6292, 0.8143], ["O", 0.1137, 0.8502, 0.876], ["O", 0.4952, 0.4447, 0.7356], ["O", 0.6984, 0.5298, 0.6644], ["Sc", 0.8719, 0.8507, 0.6956], ["O", 0.1595, 0.0958, 0.8425], ["O", 0.2903, 0.4244, 0.6947], ["O", 0.7363, 0.5485, 0.9287], ["O", 0.9108, 0.463, 0.763], ["O", 0.7615, 0.1288, 0.869], ["O", 0.034, 0.8719, 0.6782], ["O", 0.9861, 0.8382, 0.9449], ["Sc", 0.9474, 0.7636, 0.8824], ["O", 0.3744, 0.9636, 0.7946], ["O", 0.357, 0.6583, 0.5369], ["O", 0.1189, 0.8739, 0.7779], ["O", 0.8365, 0.78, 0.8198], ["Sc", 0.7571, 0.6401, 0.6186], ["O", 0.6964, 0.3344, 0.5282], ["O", 0.1434, 0.3065, 0.6532], ["O", 0.0716, 0.6365, 0.594], ["O", 0.8684, 0.7212, 0.6522], ["O", 0.2843, 0.291, 0.8773], ["Sc", 0.6607, 0.3899, 0.6174], ["O", 0.9461, 0.0678, 0.6121], ["Sc", 0.117, 0.4283, 0.7034], ["O", 0.5905, 0.8813, 0.8975], ["O", 0.6063, 0.1146, 0.496], ["O", 0.5474, 0.6105, 0.8761], ["Sc", 0.3712, 0.0819, 0.5723], ["O", 0.8374, 0.1612, 0.5273], ["O", 0.0704, 0.4349, 0.8789], ["Sc", 0.2363, 0.6824, 0.5844], ["Sc", 0.4916, 0.9382, 0.8473], ["Sc", 0.4283, 0.5669, 0.9225], ["Sc", 0.7843, 0.0918, 0.6409], ["O", 0.4788, 0.4073, 0.9034], ["Sc", 0.6219, 0.9035, 0.6141], ["Sc", 0.6422, 0.7199, 0.9122], ["O", 0.0837, 0.608, 0.4984], ["Sc", 0.1163, 0.2588, 0.8824], ["Sc", 0.0424, 0.4565, 0.8097], ["O", 0.3066, 0.4135, 0.5924], ["O", 0.6192, 0.7335, 0.5967], ["Sc", 0.3362, 0.438, 0.7608], ["Sc", 0.7489, 0.9501, 0.8831], ["O", 0.5243, 0.6748, 0.9583], ["O", 0.5144, 0.2131, 0.5784], ["O", 0.3038, 0.8716, 0.7104], ["O", 0.5908, 0.5747, 0.5088], ["O", 0.7796, 0.4909, 0.5861], ["O", 0.9056, 0.3659, 0.9616], ["Sc", 0.4014, 0.6525, 0.833], ["O", 0.9951, 0.5284, 0.6785], ["O", 0.8989, 0.4268, 0.506], ["O", 0.7917, 0.7891, 0.9027], ["O", 0.1469, 0.2754, 0.9493], ["O", 0.0915, 0.2654, 0.732], ["Sc", 0.6758, 0.023, 0.723], ["O", 0.2163, 0.0092, 0.5794], ["O", 0.711, 0.3898, 0.7341], ["O", 0.4306, 0.2265, 0.962], ["O", 0.1318, 0.0761, 0.6681], ["Sc", 0.0004, 0.7193, 0.5457], ["Sc", 0.921, 0.2005, 0.739], ["Sc", 0.0928, 0.9463, 0.6219], ["O", 0.8295, 0.6714, 0.5304], ["Sc", 0.6381, 0.4479, 0.8814], ["O", 0.8337, 0.0196, 0.9375], ["O", 0.4188, 0.1862, 0.7058], ["O", 0.9898, 0.8695, 0.5766], ["Sc", 0.4879, 0.1656, 0.646], ["O", 0.5287, 0.3425, 0.6561], ["O", 0.7053, 0.6552, 0.7589], ["O", 0.1473, 0.665, 0.9685]]}, "structure_after_r2scan": {"lattice_angstrom": [[11.782, 0.0, 0.0], [0.0, 11.782, 0.0], [0.0, 0.0, 31.417]], "sites_fractional": [["Ga", 0.9785, 0.9768, 0.4609], ["In", 0.2777, 0.271, 0.4731], ["Ga", 0.9905, 0.4982, 0.4696], ["In", 0.2323, 0.682, 0.4829], ["Ga", 0.4863, 0.0222, 0.4728], ["In", 0.7335, 0.2287, 0.4711], ["Ga", 0.4975, 0.4953, 0.4669], ["In", 0.7678, 0.7619, 0.477], ["As", 0.1124, 0.3672, 0.4274], ["As", 0.3794, 0.132, 0.4202], ["As", 0.1222, 0.8551, 0.4259], ["As", 0.3788, 0.6231, 0.4238], ["As", 0.6178, 0.3704, 0.4217], ["As", 0.8786, 0.1244, 0.4205], ["As", 0.604, 0.8701, 0.4319], ["As", 0.8786, 0.628, 0.4222], ["Ga", 0.9989, 0.2471, 0.3756], ["In", 0.2426, 0.9933, 0.377], ["Ga", 0.0002, 0.7487, 0.3755], ["In", 0.2447, 0.4943, 0.3768], ["Ga", 0.5003, 0.2516, 0.3741], ["In", 0.7401, 0.9916, 0.3778], ["Ga", 0.4989, 0.7514, 0.3777], ["In", 0.7487, 0.4994, 0.3752], ["As", 0.1151, 0.125, 0.3281], ["As", 0.385, 0.375, 0.3281], ["As", 0.1151, 0.625, 0.3281], ["As", 0.385, 0.875, 0.3281], ["As", 0.6151, 0.125, 0.3281], ["As", 0.885, 0.375, 0.3281], ["As", 0.6151, 0.625, 0.3281], ["As", 0.885, 0.875, 0.3281], ["Ga", 0.0, 0.0, 0.2812], ["In", 0.25, 0.25, 0.2812], ["Ga", 0.0, 0.5, 0.2812], ["In", 0.25, 0.75, 0.2812], ["Ga", 0.5, 0.0, 0.2812], ["In", 0.75, 0.25, 0.2812], ["Ga", 0.5, 0.5, 0.2812], ["In", 0.75, 0.75, 0.2812], ["As", 0.1151, 0.375, 0.2344], ["As", 0.385, 0.125, 0.2344], ["As", 0.1151, 0.875, 0.2344], ["As", 0.385, 0.625, 0.2344], ["As", 0.6151, 0.375, 0.2344], ["As", 0.885, 0.125, 0.2344], ["As", 0.6151, 0.875, 0.2344], ["As", 0.885, 0.625, 0.2344], ["Ga", 0.0, 0.25, 0.1875], ["In", 0.25, 0.0, 0.1875], ["Ga", 0.0, 0.75, 0.1875], ["In", 0.25, 0.5, 0.1875], ["Ga", 0.5, 0.25, 0.1875], ["In", 0.75, 0.0, 0.1875], ["Ga", 0.5, 0.75, 0.1875], ["In", 0.75, 0.5, 0.1875], ["As", 0.1151, 0.125, 0.1406], ["As", 0.385, 0.375, 0.1406], ["As", 0.1151, 0.625, 0.1406], ["As", 0.385, 0.875, 0.1406], ["As", 0.6151, 0.125, 0.1406], ["As", 0.885, 0.375, 0.1406], ["As", 0.6151, 0.625, 0.1406], ["As", 0.885, 0.875, 0.1406], ["Ga", 0.9986, 0.0037, 0.0919], ["In", 0.256, 0.2451, 0.0923], ["Ga", 0.9934, 0.5067, 0.0931], ["In", 0.2434, 0.7575, 0.095], ["Ga", 0.5025, 0.9952, 0.0941], ["In", 0.7558, 0.2483, 0.0896], ["Ga", 0.5053, 0.4958, 0.0932], ["In", 0.7521, 0.7481, 0.0893], ["As", 0.1183, 0.3871, 0.049], ["As", 0.3963, 0.1175, 0.0465], ["As", 0.1132, 0.8794, 0.0457], ["As", 0.3903, 0.6348, 0.0525], ["As", 0.619, 0.3772, 0.0409], ["As", 0.9054, 0.1362, 0.0408], ["As", 0.6152, 0.8782, 0.0409], ["As", 0.8912, 0.6277, 0.038], ["Ga", 0.0253, 0.3003, 0.9882], ["In", 0.2645, 0.9902, 0.9986], ["Ga", 0.023, 0.7518, 0.9907], ["In", 0.228, 0.5472, 0.0099], ["Ga", 0.5388, 0.2171, 0.9974], ["In", 0.7539, 0.0151, 0.9983], ["Ga", 0.4675, 0.7682, 0.9997], ["In", 0.771, 0.4813, 0.9909], ["O", 0.7905, 0.9183, 0.7496], ["O", 0.6316, 0.1369, 0.6754], ["Sc", 0.1923, 0.9488, 0.521], ["O", 0.602, 0.3385, 0.828], ["O", 0.3787, 0.4826, 0.8177], ["Sc", 0.7979, 0.1906, 0.925], ["Sc", 0.4219, 0.342, 0.5546], ["Sc", 0.8768, 0.4686, 0.9002], ["O", 0.9768, 0.6099, 0.9116], ["O", 0.1743, 0.98, 0.9417], ["Sc", 0.209, 0.9224, 0.8297], ["Sc", 0.6649, 0.8174, 0.7861], ["Sc", 0.4898, 0.6216, 0.5665], ["Sc", 0.8715, 0.3057, 0.5586], ["Sc", 0.4018, 0.1127, 0.7704], ["O", 0.7524, 0.2431, 0.6067], ["O", 0.3173, 0.2684, 0.7858], ["Sc", 0.9308, 0.8955, 0.7894], ["O", 0.9172, 0.3216, 0.6881], ["O", 0.2885, 0.2225, 0.5387], ["Sc", 0.4135, 0.3154, 0.8422], ["O", 0.9365, 0.7377, 0.7458], ["Sc", 0.4108, 0.8162, 0.7568], ["O", 0.5823, 0.1455, 0.759], ["Sc", 0.6364, 0.1523, 0.8215], ["O", 0.7976, 0.5007, 0.8413], ["Sc", 0.039, 0.683, 0.6578], ["Sc", 0.5839, 0.5663, 0.7201], ["O", 0.8705, 0.1063, 0.6924], ["O", 0.2762, 0.48, 0.9498], ["Sc", 0.1231, 0.6825, 0.7673], ["O", 0.6717, 0.1643, 0.9735], ["O", 0.9166, 0.956, 0.8546], ["O", 0.0159, 0.2703, 0.5864], ["Sc", 0.1524, 0.9411, 0.7186], ["O", 0.3112, 0.1708, 0.6263], ["Sc", 0.7411, 0.5005, 0.5231], ["Sc", 0.5626, 0.287, 0.7183], ["Sc", 0.2419, 0.8247, 0.9201], ["O", 0.1652, 0.6684, 0.7046], ["O", 0.3496, 0.8442, 0.9744], ["Sc", 0.9942, 0.1943, 0.6495], ["O", 0.7172, 0.0048, 0.5813], ["Sc", 0.8549, 0.6345, 0.789], ["O", 0.0282, 0.2725, 0.8226], ["O", 0.2834, 0.7142, 0.791], ["Sc", 0.1894, 0.2708, 0.5931], ["Sc", 0.1414, 0.5596, 0.9115], ["Sc", 0.3807, 0.4522, 0.6455], ["O", 0.646, 0.968, 0.823], ["Sc", 0.2364, 0.1832, 0.6894], ["O", 0.0478, 0.0315, 0.5101], ["Sc", 0.8424, 0.4638, 0.7013], ["O", 0.45, 0.674, 0.714], ["Sc", 0.66, 0.1576, 0.554], ["O", 0.1941, 0.789, 0.6306], ["O", 0.1638, 0.7849, 0.5331], ["O", 0.5067, 0.773, 0.8124], ["O", 0.8024, 0.2215, 0.7926], ["O", 0.3707, 0.9896, 0.5131], ["O", 0.231, 0.0786, 0.7454], ["O", 0.5611, 0.8936, 0.7403], ["Sc", 0.8998, 0.002, 0.5504], ["O", 0.9779, 0.0719, 0.7785], ["O", 0.7568, 0.3377, 0.8987], ["O", 0.8736, 0.8949, 0.4948], ["O", 0.1495, 0.4835, 0.7657], ["O", 0.5171, 0.4635, 0.5881], ["O", 0.4003, 0.3934, 0.494], ["O", 0.9667, 0.1587, 0.9], ["Sc", 0.3145, 0.3124, 0.9366], ["Sc", 0.7495, 0.3839, 0.7946], ["O", 0.47, 0.1394, 0.8344], ["Sc", 0.3063, 0.7219, 0.6771], ["Sc", 0.9123, 0.1311, 0.8368], ["O", 0.4806, 0.995, 0.6135], ["O", 0.2899, 0.6431, 0.891], ["Sc", 0.1455, 0.1737, 0.7887], ["O", 0.7179, 0.9244, 0.6644], ["Sc", 0.0183, 0.9817, 0.9135], ["O", 0.3608, 0.6195, 0.6249], ["O", 0.3337, 0.8784, 0.8734], ["O", 0.0173, 0.6228, 0.8172], ["O", 0.1069, 0.8399, 0.8766], ["O", 0.4812, 0.4348, 0.7343], ["O", 0.689, 0.525, 0.6624], ["Sc", 0.8589, 0.8337, 0.6961], ["O", 0.1486, 0.0782, 0.8431], ["O", 0.2747, 0.4211, 0.6944], ["O", 0.7274, 0.5432, 0.9296], ["O", 0.8976, 0.4602, 0.7656], ["O", 0.7524, 0.1211, 0.8689], ["O", 0.0186, 0.8635, 0.6783], ["O", 0.9802, 0.835, 0.9449], ["Sc", 0.9426, 0.7549, 0.8837], ["O", 0.3673, 0.956, 0.7954], ["O", 0.3465, 0.6505, 0.5369], ["O", 0.1051, 0.8669, 0.7773], ["O", 0.8194, 0.7788, 0.8194], ["Sc", 0.7511, 0.6328, 0.6149], ["O", 0.6862, 0.3285, 0.5286], ["O", 0.1352, 0.2917, 0.6543], ["O", 0.0624, 0.6327, 0.5941], ["O", 0.8579, 0.7092, 0.6519], ["O", 0.2733, 0.2838, 0.8768], ["Sc", 0.6513, 0.3861, 0.6181], ["O", 0.938, 0.0606, 0.6114], ["Sc", 0.0988, 0.4109, 0.7025], ["O", 0.5849, 0.8722, 0.8971], ["O", 0.6021, 0.1096, 0.4957], ["O", 0.5366, 0.6034, 0.8766], ["Sc", 0.3639, 0.072, 0.5726], ["O", 0.8301, 0.1587, 0.5283], ["O", 0.059, 0.4288, 0.8793], ["Sc", 0.2265, 0.6783, 0.5844], ["Sc", 0.483, 0.9298, 0.8479], ["Sc", 0.4203, 0.5593, 0.9233], ["Sc", 0.7751, 0.0845, 0.6401], ["O", 0.4669, 0.3997, 0.9035], ["Sc", 0.616, 0.896, 0.6133], ["Sc", 0.6358, 0.7106, 0.9123], ["O", 0.0764, 0.6028, 0.499], ["Sc", 0.1056, 0.256, 0.8839], ["Sc", 0.0331, 0.4501, 0.8099], ["O", 0.2975, 0.4002, 0.5942], ["O", 0.6111, 0.7264, 0.5965], ["Sc", 0.3219, 0.4307, 0.7597], ["Sc", 0.7426, 0.9399, 0.8824], ["O", 0.5172, 0.6685, 0.9585], ["O", 0.505, 0.2042, 0.5786], ["O", 0.301, 0.8679, 0.7098], ["O", 0.5815, 0.5686, 0.5098], ["O", 0.7741, 0.479, 0.5851], ["O", 0.9021, 0.3697, 0.9623], ["Sc", 0.3902, 0.6475, 0.8342], ["O", 0.9909, 0.531, 0.6813], ["O", 0.89, 0.4208, 0.5051], ["O", 0.7863, 0.78, 0.9031], ["O", 0.1397, 0.2713, 0.9497], ["O", 0.0878, 0.2546, 0.7347], ["Sc", 0.6622, 0.0147, 0.7226], ["O", 0.2078, 0.0013, 0.5789], ["O", 0.6986, 0.3901, 0.7329], ["O", 0.4226, 0.2147, 0.9611], ["O", 0.1229, 0.0634, 0.6685], ["Sc", 0.9919, 0.715, 0.5453], ["Sc", 0.9164, 0.203, 0.7409], ["Sc", 0.0824, 0.9394, 0.6214], ["O", 0.8183, 0.6652, 0.5329], ["Sc", 0.6304, 0.4416, 0.8812], ["O", 0.8222, 0.0115, 0.9374], ["O", 0.4096, 0.1776, 0.7062], ["O", 0.9785, 0.8625, 0.577], ["Sc", 0.4785, 0.1569, 0.646], ["O", 0.5185, 0.3338, 0.6561], ["O", 0.696, 0.6478, 0.7578], ["O", 0.1446, 0.6643, 0.9684]]}, "definitions": "The barrier for holes is the channel's valence edge less the insulator's, and that for electrons is the insulator's conduction edge less the channel's. By our own rule, the glass's valence edge passes over one filled level for every 20 anions, which in oxides usually puts it 0.2 to 0.7 eV under the highest, and with nitrogen can put it further. Its conduction edge passes over up to as many empty levels that are spread over fewer than ten atoms.", "run_times": ["r²SCAN and HSE06 on the channel's crystal in our DFT code (8 atoms): 279 s on 16 vCPUs (AMD EPYC).", "melt, quench and vibrations of the glass with PET-MAD, 6 runs (105 atoms): 959 to 2,937 s each on 4 vCPUs (AMD EPYC, Intel Xeon).", "r²SCAN relaxation of the glass in our DFT code, 6 runs (105 atoms): 75 to 466 s each on 16 vCPUs (AMD EPYC, Intel Xeon).", "levels of the glass in our DFT code, once with HSE06 and twice with dielectric-dependent PBE0, 6 runs (105 atoms): 253 to 497 s each on 16 vCPUs (AMD EPYC).", "melt and quench of the insulator on the channel with PET-MAD, 10 runs (245 atoms): 587 to 1,402 s each on 16 vCPUs (AMD EPYC, Intel Xeon).", "r²SCAN relaxation of the stack in our DFT code, 10 runs (245 atoms): 255 to 1,276 s each on 16 vCPUs (AMD EPYC, Intel Xeon)."]}